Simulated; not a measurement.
{"formula": "AlN", "space_group": "F-43m", "property": "the optical frequencies, with the atoms that move in each", "method": {"name": "lattice dynamics at Γ, starting from the crystal as relaxed in revPBE+D3", "program": "our DFT code", "run_in": "revPBE+D3", "as_run": ["Our DFT code calculated the vibrations at Γ by perturbation theory in revPBE+D3, for the relaxed crystal."], "in_general": "The harmonic frequencies at the zone centre of the primitive cell are calculated in the ground state's own method and magnetic order, for a metal or an insulator. They leave out the longitudinal shift, anharmonicity and the rest of the zone, so they can't show that a crystal is stable. Against 15 or more crystals' measurements, r²SCAN's and HSE06's highest frequency was typically 2 or 3% off, more if soft. Our DFT code gives the force constants, or VASP the forces on displaced atoms, from which our own scripts take them. The scripts impose the crystal's symmetry and the acoustic sum rule, and find the modes."}, "notes": ["Our DFT code calculated the vibrations at Γ by perturbation theory in revPBE+D3, for the relaxed crystal."], "values": {"lowest_optical_vibration_at_Γ_in_cm⁻¹": 665, "highest_vibration_at_Γ_without_the_longitudinal_shift_in_cm⁻¹": 665}, "structure": {"cell": {"a": 4.361}, "sites": [["Al", "4a", 0, 0, 0], ["N", "4c", 0.25, 0.25, 0.25]], "relaxed_in": "revPBE+D3", "starting_structure": "a calculated one from the Materials Cloud three-dimensional crystals database, as copied in the data set Massive Atomic Diversity"}, "notes_on_the_results": {"notes": ["Optical vibrations at Γ in cm⁻¹: 665 (×3). Its kinetic energy is 66% N and 34% Al. In a polar crystal these are the transverse frequencies.", "Each element's frequency in cm⁻¹, if one of its atoms moved in every primitive cell, all in step, with the other atoms held, as a root mean square over sites and directions: Al 389 and N 540. That leaves out the forces between an atom and its own copies, the nearest 3.1 Å away, so an atom that moved alone could be far faster. The root mean square of all the frequencies at Γ, with the three acoustic ones as zero, is 470 cm⁻¹."]}, "run_times": {"this_calculation": ["Our DFT code, revPBE+D3 DFPT Γ-point phonons with their ground state (2 atoms, 432 k-points): 1 s on 4 vCPUs (Intel Xeon)."]}}